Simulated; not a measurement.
{"title": "β-hydride elimination, on α-cristobalite SiO₂(101) with 4.9 single silanols per nm²: first SiMe₂(NMe₂)₂ binds at O–H and loses NMe₂ as HNMe₂; and in this step the grafted group's NMe₂ gives a hydrogen to the central atom and leaves", "sort": "β-hydride elimination", "process": "Steps of this sort occur in a precursor's thermal decomposition, as in chemical vapour deposition. These molecules and this surface are one of many combinations that were calculated for comparison, and need not be a working process.", "equation": "O–SiMe₂(NMe₂)* → O–SiHMe₂* + MeN=CH₂", "notation": "A star marks what is bound to the surface. The atoms before a grafted atom count the surface's hydrogens that its ligands have taken, and it may be bonded to more. Me is methyl and NMe₂ is dimethylamido.", "surface": "α-cristobalite SiO₂(101) with 4.9 single silanols per nm², carrying the product of O–H* + SiMe₂(NMe₂)₂ → O–SiMe₂(NMe₂)* + HNMe₂. Its Si atom is bonded to one O of the face's own", "molecules": ["SiMe₂(NMe₂)₂, bis(dimethylamino)dimethylsilane"], "series": [{"series": "on α-cristobalite SiO₂(101) with 4.9 single silanols per nm²: first a precursor of Si binds at O–H and loses NMe₂ as HNMe₂; and in this step the grafted group's NMe₂ gives a hydrogen to the central atom and leaves", "what_changes": "the rest of the precursor", "here": "SiMe₂(NMe₂)₂"}], "method": {"slab": "The slab was cut from the bulk crystal, with two sheets of tetrahedra. Its lowest layers are held at the bulk's places, and their cut bonds are capped with H. Its top was annealed with the learned potential PET-MAD-S 1.6, and r²SCAN+rVV10 then chose among several forms. The cell has r²SCAN+rVV10's own lattice constants. For this record DFT relaxed all but the 40 held atoms of the slab's 129 (Si₃₃C₄H₂₇NO₆₄), in a periodic cell of 12.86 by 12.86 Å at 99° (1.63 nm²) that is 25 Å high.", "dft": "Plane-wave PAW DFT in our DFT code, with a cutoff of 540 eV (around which the plane waves fade out), the Γ point alone, Gaussian smearing of 0.01 eV and a dipole correction. Each gas is one molecule in a box, at the same cutoff. Structures were converged on r²SCAN+rVV10's own forces, to 0.03 eV/Å unless a doubt says otherwise, by our optimiser, in which a learned potential only chooses the next point. Each energy is then a single point with a search for lower electronic states, magnetic ones included. The values in HSE06-D3(BJ), rev-vdW-DF2, RPBE and ωB97M-V are such single points on r²SCAN+rVV10's structures, and not those methods' own minima or saddles. RPBE has no dispersion term, so can put a state that dispersion binds, as it does a large adsorbed molecule, far too high.", "search": "Paths were searched with the potential PET-MAD (PET-MAD-S 1.6, learned from r²SCAN without spin), with D3(BJ) added. From 2 choices of reacting atoms it relaxed 160 poses with the bonds half made, tried to climb from 32 of them to saddles, and drove the bonds from 20 other starts, and found 18 paths, repeats included. A second learned potential made 146 further searches for saddles. The path that is given began as the second potential's proposal. 5 of the lowest paths were then tried in DFT. The record gives one that runs downhill from the gas if there is one, and otherwise the lowest, preferring those without side reactions. Each saddle has a negative curvature in DFT, and was followed down on both sides. A lower path, or another reaction altogether, may exist.", "clusters": "A value “on a cluster” is the slab's in ωB97M-V, plus the named method's less ωB97M-V's on C4H13NOSi, which is cut from each structure around the reacting atoms, with H on its 1 cut bonds. A gas is its own cluster. Those runs are our DFT code's, all-electron and scalar-relativistic, with the functionals in x2c-TZVPPall with added diffuse functions, and with no counterpoise correction. CCSD(T) is on restricted Hartree–Fock orbitals, with a frozen core and frozen natural orbitals, in x2c-TZVPPall, and MP2 adds the step to x2c-QZVPPall with diffuse functions, without extrapolating. Whatever the cluster leaves out, such as most of a molecule's binding by dispersion, stays the hybrid's. As a test of the cut, the change from r²SCAN+rVV10 to ωB97M-V in the barrier differs by 0.10 eV between cluster and slab, or 3% of that value.", "zero_point_terms": "They are harmonic, from the vibrations of 19 atoms at and around the reacting bonds, with all the others held. Each is for r²SCAN+rVV10's own states, and needn't suit a method whose value is between others.", "warnings": "The optimiser's points go through the program's interface for dynamics, which can warn of a trajectory's energy whenever the search jumps to an unrelated structure. A real change of electronic state at a given structure shows against its single point, and is then listed as a doubt."}, "known_errors": ["This sort of step hasn't been checked against measurements. Where 17 of our saddles' energies from the gas were set against experiments, mostly for small molecules on silicon and metals, r²SCAN+rVV10 was off by 0.38 eV on average (70% of their mean size), and too low in 16. On the same structures the error was 0.30 eV (55%) in rev-vdW-DF2, 0.28 eV (51%) in RPBE.", "In 97 random steps of this kind, searched with one potential, a second search with twice the tries found a path more than 0.1 eV lower, or one with no barrier, in 16, where barriers averaged 0.9 eV. Three slower ones hadn't ended, and neither search can find a mechanism that wasn't among its routes.", "On our structures, mostly of non-metals, VASP's single points repeated 133 of r²SCAN+rVV10's barriers to 0.008 eV on average (1% of their mean size), and 159 reaction energies to 0.012 eV (1%). A finer k-mesh moved such values by under 0.01 eV on average (under 1%), and by 0.17 eV at most.", "Energies are electronic ones, extrapolated to no smearing, with no zero-point, thermal or entropy terms and no spin–orbit coupling. They hold for this slab and coverage, and the slab's size wasn't varied for this case."], "reacting_bonds": {"site_and_mechanism": "from a CH₃ bonded to one N", "bonds_to_form": ["Si112–H127"], "bonds_to_break": ["C123–H127"], "bonds_free_to_break_or_stay": ["Si112–N122"]}, "outcome": "One saddle was found on the path.", "values": [{"quantity": "barrier", "definition": "The energy of the saddle less that of the surface before the step. The path itself starts 0.30 eV above the latter, and no barrier between those two was calculated.", "eV": {"r²SCAN+rVV10": 3.63, "CCSD(T) on a cluster": 3.75, "HSE06-D3(BJ)": 3.69, "rev-vdW-DF2": 3.45, "RPBE": 3.44, "ωB97M-V": 3.72}, "agreement": "The slab's 4 methods with dispersion span 0.27 eV, or 7% of r²SCAN+rVV10's value.", "zero_point_term_to_add_eV": {"r²SCAN+rVV10": -0.17}}, {"quantity": "reverse barrier", "definition": "The energy of the saddle less that of the path's end.", "eV": {"r²SCAN+rVV10": 1.45, "CCSD(T) on a cluster": 1.73, "HSE06-D3(BJ)": 1.56, "rev-vdW-DF2": 1.42, "RPBE": 1.83, "ωB97M-V": 1.64}, "agreement": "The slab's 4 methods with dispersion span 0.22 eV, or 15% of r²SCAN+rVV10's value.", "zero_point_term_to_add_eV": {"r²SCAN+rVV10": 0.0}}, {"quantity": "reaction energy", "definition": "The energy of the products apart less that of the surface before the step. It's negative where the step releases energy. The surface after was relaxed from this path's end, and may not be in its lowest form.", "eV": {"r²SCAN+rVV10": 2.42, "CCSD(T) on a cluster": 2.29, "HSE06-D3(BJ)": 2.4, "rev-vdW-DF2": 2.25, "RPBE": 1.48, "ωB97M-V": 2.34}, "agreement": "The slab's 4 methods with dispersion agree on the sign, and span 0.17 eV, or 7% of r²SCAN+rVV10's value. RPBE, without dispersion, has the same sign as r²SCAN+rVV10.", "zero_point_term_to_add_eV": {"r²SCAN+rVV10": -0.2}}, {"quantity": "reaction energy before anything leaves", "definition": "The energy of the path's end less that of the surface before the step.", "eV": {"r²SCAN+rVV10": 2.18, "CCSD(T) on a cluster": 2.03, "HSE06-D3(BJ)": 2.13, "rev-vdW-DF2": 2.04, "RPBE": 1.6, "ωB97M-V": 2.08}, "agreement": "The slab's 4 methods with dispersion agree on the sign, and span 0.14 eV, or 6% of r²SCAN+rVV10's value. RPBE, without dispersion, has the same sign as r²SCAN+rVV10.", "zero_point_term_to_add_eV": {"r²SCAN+rVV10": -0.17}}, {"quantity": "desorption energy of what leaves", "definition": "The energy of the products apart less that of the path's end. It includes the surface's relaxation afterwards, and no barrier to it was searched for.", "eV": {"r²SCAN+rVV10": 0.24, "CCSD(T) on a cluster": 0.27, "HSE06-D3(BJ)": 0.27, "rev-vdW-DF2": 0.22, "RPBE": -0.13, "ωB97M-V": 0.26}, "agreement": "The slab's 4 methods with dispersion agree on the sign, and span 0.05 eV, or 21% of r²SCAN+rVV10's value. RPBE, without dispersion, has the opposite sign to r²SCAN+rVV10.", "zero_point_term_to_add_eV": {"r²SCAN+rVV10": -0.03}}], "rate_constants": {"about": "log₁₀ of rates in s⁻¹ over one saddle at one site, by harmonic transition-state theory. Each takes its method's energies, and r²SCAN+rVV10's quantum vibrations of the atoms that the zero-point terms cover, with those under 50 cm⁻¹ raised to that. The spread is that of the methods with dispersion. It isn't the whole error, since tunnelling, other paths, anharmonic motion and the other atoms' entropy are left out. None is given where a barrier is too low for the theory, or from a molecule that the method binds by under 3kT. They haven't been checked against measurements, and aren't rates of growth or etching.", "tables": [{"of": "From the surface before the step over the saddle.", "rates": [{"celsius": 100, "log10_per_second": {"r²SCAN+rVV10": -33.4, "CCSD(T) on a cluster": -35.0, "HSE06-D3(BJ)": -34.3, "rev-vdW-DF2": -31.0, "RPBE": -30.8, "ωB97M-V": -34.6}, "spread_in_decades": 4.0}, {"celsius": 200, "log10_per_second": {"r²SCAN+rVV10": -23.4, "CCSD(T) on a cluster": -24.7, "HSE06-D3(BJ)": -24.1, "rev-vdW-DF2": -21.5, "RPBE": -21.3, "ωB97M-V": -24.4}, "spread_in_decades": 3.2}, {"celsius": 300, "log10_per_second": {"r²SCAN+rVV10": -16.9, "CCSD(T) on a cluster": -18.0, "HSE06-D3(BJ)": -17.5, "rev-vdW-DF2": -15.3, "RPBE": -15.2, "ωB97M-V": -17.7}, "spread_in_decades": 2.7}, {"celsius": 400, "log10_per_second": {"r²SCAN+rVV10": -12.3, "CCSD(T) on a cluster": -13.2, "HSE06-D3(BJ)": -12.8, "rev-vdW-DF2": -11.0, "RPBE": -10.9, "ωB97M-V": -13.0}, "spread_in_decades": 2.2}]}, {"of": "Backwards from the path's end over the saddle. The molecule can desorb instead, so this doesn't rank gases by how readily they react.", "rates": [{"celsius": 100, "log10_per_second": {"r²SCAN+rVV10": -8.4, "CCSD(T) on a cluster": -12.1, "HSE06-D3(BJ)": -9.9, "rev-vdW-DF2": -7.9, "RPBE": null, "ωB97M-V": -11.0}, "spread_in_decades": 4.2}, {"celsius": 200, "log10_per_second": {"r²SCAN+rVV10": -4.3, "CCSD(T) on a cluster": -7.2, "HSE06-D3(BJ)": -5.5, "rev-vdW-DF2": -4.0, "RPBE": null, "ωB97M-V": -6.4}, "spread_in_decades": 3.2}, {"celsius": 300, "log10_per_second": {"r²SCAN+rVV10": -1.7, "CCSD(T) on a cluster": -4.1, "HSE06-D3(BJ)": -2.6, "rev-vdW-DF2": -1.4, "RPBE": null, "ωB97M-V": -3.4}, "spread_in_decades": 2.7}, {"celsius": 400, "log10_per_second": {"r²SCAN+rVV10": 0.2, "CCSD(T) on a cluster": -1.8, "HSE06-D3(BJ)": -0.6, "rev-vdW-DF2": 0.5, "RPBE": null, "ωB97M-V": -1.2}, "spread_in_decades": 2.3}]}]}, "notes": ["A separate search over sites and conformers found no product of this equation alone that lies more than 0.05 eV below this path's."], "states": {"about": "All of these are r²SCAN+rVV10's, unless a key names another method. An atom's number is its place in the cell, and a bonded neighbour is any atom within about 1.3 times the sum of the covalent radii, which at a saddle can be a mere contact. Energies count from the surface before the step, with any arriving gas far away. An imaginary wavenumber is from DFT's curvature along a direction that the optimiser's model gave, so its size is a lower limit. A slab's gap and edges are those of the whole thin slab at its k-points, surface states and underside included, so they aren't the material's own. Where a molecule has no bound empty level, its LUMO is a state of its box. The dipole is the whole cell's, and is positive where its positive end is on top.", "in_order": [{"state": "the surface before the step", "is": "a minimum", "energy_eV": 0.0, "lengths_Å": {"Si112–H127": 2.81, "C123–H127": 1.09, "Si112–N122": 1.76}, "bonded_neighbours_Å": {"Si112": "O105 1.64, N122 1.76, C113 1.85, C117 1.85", "N122": "C121 1.47, C123 1.47, Si112 1.76", "C123": "H127 1.09, H128 1.09, H129 1.10, N122 1.47", "H127": "C123 1.09"}, "bader_charges_e": {"Si112": 3.11, "N122": -1.48, "C123": 0.34, "H127": 0.06}, "gap_eV": {"r²SCAN+rVV10": 5.12, "HSE06-D3(BJ)": 5.95}, "band_edges_from_the_vacuum_eV": {"r²SCAN+rVV10": {"highest_filled": -6.12, "lowest_empty": -1.0}, "HSE06-D3(BJ)": {"highest_filled": -6.81, "lowest_empty": -0.86}}, "dipole_e_Å": 0.48}, {"state": "the path's start", "is": "a minimum", "energy_eV": 0.3, "lengths_Å": {"Si112–H127": 2.85, "C123–H127": 1.09, "Si112–N122": 1.71}}, {"state": "the saddle", "is": "a saddle", "energy_eV": 3.63, "lengths_Å": {"Si112–H127": 1.7, "C123–H127": 1.98, "Si112–N122": 1.84}, "angles_deg": {"C123–H127–Si112": 85, "N122–Si112–H127": 81}, "imaginary_wavenumber_per_cm": 615, "bonded_neighbours_Å": {"Si112": "H127 1.70, O105 1.75, N122 1.84, C113 1.88, C117 1.89", "N122": "C123 1.31, C121 1.45, Si112 1.84", "C123": "H128 1.08, H129 1.09, N122 1.31", "H127": "Si112 1.70"}, "bader_charges_e": {"Si112": 3.02, "N122": -1.52, "C123": 0.7, "H127": -0.58}, "gap_eV": {"r²SCAN+rVV10": 2.55, "HSE06-D3(BJ)": 3.38}, "dipole_e_Å": 0.29}, {"state": "the path's end", "is": "a minimum", "energy_eV": 2.18, "lengths_Å": {"Si112–H127": 1.48, "C123–H127": 3.32, "Si112–N122": 3.76}, "bonded_neighbours_Å": {"Si112": "H127 1.48, O105 1.66, C113 1.85, C117 1.87", "N122": "C123 1.26, C121 1.45", "C123": "H128 1.09, H129 1.10, N122 1.26", "H127": "Si112 1.48"}, "bader_charges_e": {"Si112": 3.02, "N122": -1.21, "C123": 0.78, "H127": -0.71}, "gap_eV": {"r²SCAN+rVV10": 4.73, "HSE06-D3(BJ)": 5.66}, "dipole_e_Å": 0.16}, {"state": "the surface after the step", "is": "a minimum", "lengths_Å": {"Si112–H127": 1.49}, "bonded_neighbours_Å": {"Si112": "H127 1.49, O105 1.64, C113 1.85, C117 1.87", "H127": "Si112 1.49"}, "bader_charges_e": {"Si112": 3.03, "H127": -0.71}, "gap_eV": {"r²SCAN+rVV10": 6.25, "HSE06-D3(BJ)": 7.07}, "band_edges_from_the_vacuum_eV": {"r²SCAN+rVV10": {"highest_filled": -7.47, "lowest_empty": -1.22}, "HSE06-D3(BJ)": {"highest_filled": -8.15, "lowest_empty": -1.08}}, "dipole_e_Å": 0.25}, {"state": "the leaving gas", "is": "a molecule of C₂H₅N", "bonded_neighbours_Å": {"N122": "C123 1.26, C121 1.44", "C123": "H128 1.09, H129 1.10, N122 1.26"}, "bader_charges_e": {"N122": -1.21, "C123": 0.78}, "homo_lumo_gap_eV": {"r²SCAN+rVV10": 4.95, "HSE06-D3(BJ)": 6.16}}]}, "structures": {"about": "Positions in Å of the reacting groups and the atoms that hold them, with the vacuum along +z. The slab is periodic in its plane, so two bonded atoms may be printed a cell apart. The minima and saddles are r²SCAN+rVV10's.", "the path's start": "O105 4.83 11.63 14.22; Si112 5.34 11.87 15.80; C113 5.36 10.18 16.56; C117 4.06 12.99 16.56; C121 8.08 11.88 15.49; N122 6.88 12.60 15.89; C123 7.11 14.03 15.97; H124 7.91 10.80 15.47; H125 8.90 12.08 16.19; H126 8.41 12.18 14.49; H127 6.19 14.55 16.25; H128 7.45 14.44 15.01; H129 7.87 14.25 16.72", "the saddle": "O105 4.84 11.68 14.25; Si112 4.96 12.17 15.93; C113 4.77 10.45 16.64; C117 3.63 13.51 15.78; C121 7.77 11.69 15.27; N122 6.76 12.58 15.81; C123 6.98 13.30 16.87; H124 7.99 11.97 14.24; H125 7.42 10.65 15.27; H126 8.69 11.76 15.85; H127 5.23 12.64 17.54; H128 6.38 14.17 17.08; H129 7.91 13.19 17.43", "the path's end": "O105 4.98 11.67 14.26; Si112 4.87 12.23 15.81; C113 4.91 10.76 16.93; C117 3.30 13.24 15.94; C121 8.81 11.53 15.49; N122 8.49 11.99 16.82; C123 9.11 13.00 17.25; H124 7.91 11.56 14.87; H125 9.11 10.48 15.54; H126 9.60 12.11 15.00; H127 6.01 13.14 16.07; H128 8.89 13.37 18.25; H129 9.87 13.53 16.66"}, "run_times": ["search for the lowest product with the learned potential PET-MAD and D3(BJ), 2 runs (129 to 139 atoms): 349 to 748 s each on 16 vCPUs (Intel Xeon).", "first guesses at the step's saddles with the learned potential PET-MAD and D3(BJ), 2 runs (129 to 139 atoms): 473 to 638 s each on 16 vCPUs (AMD EPYC).", "relaxations with a learned potential, and not DFT, 2 runs (121 to 129 atoms): 10 to 60 s each on one shared H100.", "checks of the proposed structures with the learned potential PET-MAD and D3(BJ), 3 runs (129 to 139 atoms): 62 to 216 s each on 8 vCPUs (AMD EPYC).", "r²SCAN+rVV10 relaxation in our DFT code, with the learned potential PET-MAD choosing the steps, 11 runs (112 to 129 atoms): 32 to 193 s each on 16 vCPUs (AMD EPYC, Intel Xeon).", "r²SCAN+rVV10 single point in our DFT code, with a search for lower electronic states, 14 runs (112 to 129 atoms): 43 to 123 s each on 16 vCPUs (AMD EPYC, Intel Xeon).", "r²SCAN+rVV10 relaxation of a molecule in our DFT code, with the learned potential PET-MAD choosing the steps, 2 runs (8 to 27 atoms): 36 to 38 s each on 8 vCPUs (AMD EPYC, Intel Xeon).", "r²SCAN+rVV10 single point of a molecule in our DFT code, with a search for lower electronic states, 2 runs (8 to 27 atoms): 40 to 101 s each on 8 vCPUs (AMD EPYC, Intel Xeon).", "search for the step's paths with the learned potential PET-MAD and D3(BJ) (129 atoms): 3,251 s on 16 vCPUs (Intel Xeon).", "searches for saddles and their ends with a learned potential, and not DFT, 3 runs (129 atoms): 21 to 209 s each on one shared H100.", "turning groups about their bonds, with no energies: 3 s on 4 vCPUs (AMD EPYC).", "r²SCAN+rVV10 search for saddles and their ends in our DFT code, with the learned potential PET-MAD choosing the steps (129 atoms): 2,525 s on 16 vCPUs (AMD EPYC).", "rev-vdW-DF2 single point of a molecule in our DFT code, with a search for lower electronic states (8 atoms): 31 s on 8 vCPUs (Intel Xeon).", "RPBE single point of a molecule in our DFT code, with a search for lower electronic states (8 atoms): 15 s on 8 vCPUs (Intel Xeon).", "HSE06-D3(BJ) single point of a molecule in our DFT code, with a search for lower electronic states (8 atoms): 35 s on 8 vCPUs (Intel Xeon).", "ωB97M-V single point of a molecule in our DFT code, with a search for lower electronic states (8 atoms): 95 s on 8 vCPUs (Intel Xeon).", "rev-vdW-DF2 single point in our DFT code, with a search for lower electronic states (129 atoms): 44 s on 16 vCPUs (AMD EPYC).", "RPBE single point in our DFT code, with a search for lower electronic states (129 atoms): 42 s on 16 vCPUs (AMD EPYC).", "HSE06-D3(BJ) single point in our DFT code, with a search for lower electronic states (129 atoms): 18 s on one H200.", "ωB97M-V single point in our DFT code, with a search for lower electronic states (129 atoms): 28 s on one H200.", "rev-vdW-DF2 single points on 3 structures in our DFT code, with a search for lower electronic states (129 atoms): 182 s on 16 vCPUs (AMD EPYC).", "RPBE single points on 3 structures in our DFT code, with a search for lower electronic states (129 atoms): 127 s on 16 vCPUs (AMD EPYC).", "HSE06-D3(BJ) single points on 3 structures in our DFT code, with a search for lower electronic states (129 atoms): 46 s on one H200.", "ωB97M-V single points on 3 structures in our DFT code, with a search for lower electronic states (129 atoms): 105 s on one H200.", "r²SCAN+rVV10 force constants by finite differences in our DFT code, 4 runs (121 to 129 atoms): 768 to 1,242 s each on 16 vCPUs (AMD EPYC).", "r²SCAN+rVV10 force constants by finite differences in our DFT code (8 atoms): 240 s on 8 vCPUs (Intel Xeon).", "single points of a molecule or a capped cluster in HSE06-D3(BJ), ωB97M-V, r²SCAN+rVV10, in a triple-zeta basis, in our DFT code, 5 runs (8 to 20 atoms): 7 to 16 s each on 8 vCPUs (AMD EPYC).", "CCSD(T) of a molecule or a capped cluster in a triple-zeta basis, with MP2 in a quadruple-zeta one, in our DFT code, 3 runs (20 atoms): 61 to 70 s each on 16 vCPUs (AMD EPYC).", "CCSD(T) of a molecule or a capped cluster in a triple-zeta basis, with MP2 in a quadruple-zeta one, in our DFT code, 2 runs (8 to 12 atoms): 14 to 38 s each on 8 vCPUs (AMD EPYC)."]}